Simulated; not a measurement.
{"formula": "Cr4OF11", "space_group": "P2", "property": "spontaneous polarisation and its reversal", "method": {"name": "r²SCAN+U (U = 1 eV on Cr), by the Berry phase along a path from a relaxed non-polar structure, at 0 K", "program": "The DFT code, with our own scripts for that structure, the path, the branch and the barrier", "known_error": "In our tests on 22 ferroelectric phases, the polarisation at 0 K was typically 28% from the one measured at finite temperature and usually too high, by half or more in all five with barriers under 5 meV per atom. At worst it was 6.6 times the measured one in SrBi₂Ta₂O₉ and 3.5 times in Sn₂P₂S₆, or 1.9 and 2.3 times other published values, which we took up only after seeing those misses. No measurement tests the barrier or the field."}, "notes": ["The polarisation by this route is the change from the reference, a non-polar structure halfway to the reversed crystal, on the one branch that the Berry phase follows over 7 points of a path from there to the crystal, which are interpolated and not relaxed. It is the charge that this route carries, and one that moves other atoms, or turns whole molecules, can give another size or the opposite sign.", "The shifts of the crystal's sites run from the reference to the crystal, and are measured from the mean of the F atoms.", "The reference is the top of the path. Another route could be easier.", "References were sought only in the crystal's primitive cell. An antipolar order that needs a larger cell wasn't tried, and could lie far lower, even below the crystal.", "The remaining notes are on the crystal's structure and ground state.", "In our tests on five chlorides and bromides, the gap in r²SCAN with a U was up to 1.5 eV too narrow. We have tested no fluoride, whose gap may be several eV too narrow.", "r²SCAN+U can choose the wrong magnetic order, or give one to a crystal that really has none."], "caution": "Some of these results are doubtful; see the notes after them.", "structure": {"cell": {"a": 5.251, "b": 4.929, "c": 7.094, "beta": 95.22}, "sites": [["Cr", "2e", 0.0004, 0, 0.2375], ["Cr", "2e", 0.4992, 0.4951, 0.7498], ["O", "1a", 0, 0.126, 0], ["F", "1b", 0, 0.8792, 0.5], ["F", "1c", 0.5, 0.3557, 0], ["F", "1d", 0.5, 0.6328, 0.5], ["F", "2e", 0.1838, 0.6791, 0.1838], ["F", "2e", 0.1845, 0.3106, 0.6853], ["F", "2e", 0.315, 0.1803, 0.3164], ["F", "2e", 0.3152, 0.8107, 0.8175]], "relaxed_in": "r²SCAN+U (U = 1 eV on Cr)", "starting_structure": "a calculated one from the Alexandria database"}, "values": {"spontaneous_polarisation_μC_per_cm2": null, "switching_barrier_upper_bound_meV_per_atom": 57.7, "polar_well_depth_upper_bound_meV_per_atom": null, "ideal_switching_field_upper_bound_MV_per_cm": null, "polarisation_by_this_route_μC_per_cm2": 0.4, "its_components_along_the_axes_μC_per_cm2": {"b": -0.4}, "quanta_between_branches_μC_per_cm2": {"b": 43.2}, "shifts_along_the_polarisation_Å": {"Cr1": -0.08, "Cr2": -0.05, "O": -0.7, "F1": 0.52, "F2": 0.63, "F3": -0.73, "F4": 0.28, "F5": -0.38, "F6": 0.26, "F7": -0.37}, "reference_band_gap_eV": 0.45, "reference_energy_above_the_crystal_meV_per_atom": null, "reference_structure": {"space_group": "P4/mmm", "cell": {"a": 5.385, "c": 7.518}, "sites": [["Cr", "2g", 0, 0, 0.2397], ["Cr", "2h", 0.5, 0.5, 0.2503], ["O", "1a", 0, 0, 0], ["F", "1b", 0, 0, 0.5], ["F", "1c", 0.5, 0.5, 0], ["F", "1d", 0.5, 0.5, 0.5], ["F", "8r", 0.2495, 0.2495, 0.2525]]}}, "ground_state": {"method": "r²SCAN+U", "program": "dft", "energy_above_hull_meV_per_atom": 30, "magnetic_order": "ferromagnetic", "kind_of_order_is_decided_in_this_method": false}, "notes_on_the_results": {"notes": ["Those differ slightly, which adds to the error of any difference between the runs, and can by itself fail a check.", "The polarisation is given as this route's and not as the crystal's, since the route carries so little charge for its barrier that a field is unlikely to drive it.", "Relaxed with its symmetry held, the reference came out 57.7 meV per atom above the crystal. It is given with its own axes, origin and order of sites.", "No switching field is given, since the polarisation is under 1 μC/cm².", "The path has a gap at every point that was calculated.", "Another reference, in space group P-1, lies 67.6 meV per atom above the crystal. It gives no polarisation, since the electrons' state and its Berry phase couldn't be followed smoothly to it.", "With a U this crystal's electrons have several states, which weren't searched again in the reference. That could therefore lie lower, so its energy, the well's depth and the field aren't given as values. Where a reference slides back into the crystal, it is relaxed again from a symmetric filling of the orbitals, which can leave it tens of meV per atom too high.", "The remaining notes are on the crystal's structure and ground state.", "The magnetic order is undecided, since the lowest states are too close to rank with confidence."]}, "run_times": {"this_property": ["r²SCAN+U relaxation, 8 runs (16 atoms, spin-polarised): from 21 s (96 k-points, 2 steps) to 74 s (96 k-points, 15 steps) on 16 vCPUs, summing to 5.5 min.", "r²SCAN+U single point (16 atoms, 224 k-points, spin-polarised): 36 s on 16 vCPUs (AMD EPYC).", "r²SCAN+U single point with band energies, 4 runs (16 atoms, spin-polarised): from 50 s (200 k-points, bands at 181 k-points) to 78 s (224 k-points, bands at 382 k-points) on 16 vCPUs (AMD EPYC), summing to 4.0 min.", "r²SCAN+U single point with Berry-phase polarisation, 11 runs (16 atoms, 144 k-points, spin-polarised): 65 s to 3.4 min each on 16 vCPUs, summing to 18 min.", "r²SCAN+U single point with Berry-phase polarisation, 7 runs (16 atoms, 144 k-points, spin-polarised): 19 to 63 s each on 16 vCPUs, summing to 3.7 min.", "Together these used 8.6 vCPU-hours."]}}